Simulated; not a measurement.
{"formula": "La2MgZn5", "space_group": "Cmcm", "property": "orbital make-up of the electronic states", "method": {"name": "r²SCAN, with Löwdin's projections of the states", "program": "our DFT code", "known_error": "In our tests on 61 crystals, our DFT code and VASP agreed within 0.05 eV on a centre and 1 point on a share nine times in ten, but another choice of orbitals often changes a share by 10 to 60% of itself, and typically moves a centre by 0.1 eV, or by 0.3 for an early metal's d and 0.7 for a metal's p."}, "notes": ["Our DFT code projects the states on free atoms' orbitals, made orthogonal by Löwdin's method, and our own script averages over energy, so counts and shares are approximate.", "A shell's centre is the mean energy of the middle 80% of its filled states, over all its element's atoms, and its marks are the means around their 10% and 90% points. Its count includes its share of the bonds, so a formally empty shell has one too.", "In our tests against measurement (in arXiv:1505.05245 and arXiv:2007.11150), r²SCAN put the d states of Zn and Cd 1.6 to 3.2 eV too high.", "Energies are from the Fermi level, and states are counted down to −12 eV, or −17 for La 5d and Zn 3d. A shell may have gaps between its marks, so its centre is a mean and needn't be a level. Weight in a distant band can pull a mark far out, and the centre too.", "Densities of states are of both spins, and are converged to about 5%, except beside narrow peaks and in dips. Those at the Fermi level are averaged over about 0.1 eV, so beside a steep edge they take in its tail.", "The d shell of La is wide enough to take in part of the neighbours' states, so its weight in the filled states and at the Fermi level can be too high.", "The f shell of La is empty in the free atom, so its count is mixed in from other states, and its weight in the filled states and at the Fermi level depends much on the projection."], "caution": "Some of these results are doubtful; see the notes after them.", "structure": {"cell": {"a": 4.487, "b": 16.892, "c": 9.195}, "sites": [["La", "4a", 0, 0, 0], ["La", "4c", 0, 0.2077, 0.25], ["Mg", "4c", 0, 0.5583, 0.25], ["Zn", "4c", 0, 0.3981, 0.25], ["Zn", "8f", 0, 0.1842, 0.61], ["Zn", "8f", 0, 0.3463, 0.5117]], "relaxed_in": "r²SCAN", "starting_structure": "a calculated one from the Alexandria database"}, "values": {"filled_shells": {"La 5d": {"electrons_per_atom": 2.9, "centre_eV": -1.59, "lower_mark_eV": -5.1, "upper_mark_eV": -0.2}, "La 4f": {"electrons_per_atom": 0.1, "centre_eV": -1.1, "lower_mark_eV": -4.3, "upper_mark_eV": -0.1}, "Zn 3d": {"electrons_per_atom": 10.0, "centre_eV": -7.22, "lower_mark_eV": -7.7, "upper_mark_eV": -6.8}}, "states_at_the_fermi_level_per_eV_per_atom": 0.65, "mean_states_per_eV_per_atom_in_ranges_from_the_fermi_level": {"−1.5 to 0 eV": 0.6, "−0.3 to 0 eV": 0.84, "0 to 0.3 eV": 0.65, "0 to 1.5 eV": 0.49}, "shares_at_the_fermi_level_percent": {"La 5d": 53, "La 4f": 5, "Zn 3d": 1, "the rest": 41}, "states_at_the_fermi_level_per_eV_per_atom_of_its_element": {"La 5d": 1.39, "La 4f": 0.12, "Zn 3d": 0.009}}, "ground_state": {"method": "r²SCAN", "program": "our DFT code", "energy_above_hull_meV_per_atom": 82, "magnetic_order": "none"}, "notes_on_the_results": {"notes": ["Within 1.5 eV of the Fermi level the density of states, per eV and atom and averaged over about 0.1 eV, is highest (0.92) at −0.25 eV. It stays above half of that from −0.97 to +0.58 eV. Within 1.5 eV of the Fermi level it is lowest (0.23) at +0.75 eV.", "The rest of the states lies in shells that aren't named, such as most elements' outer s, or in no orbital, as between the atoms. At the Fermi level it is so large that the named shells are a poor description. Most metals' empty p shells aren't projected on, so their neighbours' counts and shares take in part of that weight."]}, "run_times": {"this_property": ["Our DFT code, r²SCAN single point with density of states (16 atoms, 256 k-points, 1,575-point k-mesh for the density of states): 2.4 min on 16 vCPUs (Intel Xeon)."]}}